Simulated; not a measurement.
{"formula": "C24H20I8N2", "space_group": "P-1", "property": "relaxed structure and formation energy", "method": {"name": "r²SCAN+rVV10", "program": "dft", "known_error": "On molecular and organic crystals with hydrogen in our tests, none with a Hubbard U, it put 14 formation energies 0.1 eV per atom below their measured enthalpies, and made volumes 5% too small, on average. Its competing phases and elements may have used any of our builds. Put on one zero, their energies agreed within 0.13 meV per atom in nine of ten, but about one magnetic run in fifty ended in another state."}, "notes": ["The values with spin–orbit coupling rest on a further run, with no atom moved. All the others leave it out.", "The hull is built from a list of measured and predicted phases of these elements, in the same method. Most of those were relaxed by a learned potential and then loosely by DFT, which in a few left the potential's cell as it was.", "The formation energy leaves out zero-point energy, which matters with so much hydrogen.", "The cohesive energy is relative to free atoms, and not to free molecules.", "An organic compound can lie far above the hull and still keep, since its bonds change only over high barriers.", "The groups are judged by their atoms' distances, and leave out bonds to metals.", "A label such as C1 counts that element's sites, in the structure's order.", "The formation energy is relative to graphite, H₂ molecules, N₂ molecules and solid I₂.", "Our list of phases has no other structure of this formula, so none was compared.", "With spin–orbit coupling a gap in r²SCAN+rVV10 is usually too narrow, so it needn't be nearer the real one than the gap without."], "caution": "Some of these results are doubtful; see the notes after them.", "structure": {"cell": {"a": 6.888, "b": 8.492, "c": 15.278, "alpha": 73.69, "beta": 82.41, "gamma": 64.26}, "sites": [["C", "2i", 0.0072, 0.4445, 0.0471], ["C", "2i", 0.0207, 0.1273, 0.318], ["C", "2i", 0.0077, 0.7893, 0.5334], ["C", "2i", 0.0756, 0.2504, 0.5317], ["C", "2i", 0.1075, 0.1756, 0.387], ["C", "2i", 0.0561, 0.5823, 0.7921], ["C", "2i", 0.0675, 0.4763, 0.8793], ["C", "2i", 0.1043, 0.1553, 0.155], ["C", "2i", 0.0967, 0.2561, 0.0665], ["C", "2i", 0.2765, 0.2554, 0.5159], ["C", "2i", 0.3078, 0.1828, 0.3723], ["C", "2i", 0.3921, 0.2231, 0.4363], ["H", "2i", -0.017, 0.2796, 0.5928], ["H", "2i", 0.1153, 0.9864, 0.3162], ["H", "2i", 0.1468, 0.8528, 0.667], ["H", "2i", 0.1651, 0.7918, 0.5212], ["H", "2i", 0.1112, 0.5267, 0.7332], ["H", "2i", 0.1362, 0.3319, 0.8873], ["H", "2i", 0.1711, 0.0093, 0.1728], ["H", "2i", 0.162, 0.1829, 0.0142], ["H", "2i", 0.3986, 0.1586, 0.31], ["H", "2i", 0.4531, 0.77, 0.5762], ["N", "2i", 0.0268, 0.2366, 0.224], ["I", "2i", 0.3535, 0.586, 0.2281], ["I", "2i", 0.3202, 0.9764, 0.8427], ["I", "2i", 0.3478, 0.7704, 0.032], ["I", "2i", 0.4126, 0.3092, 0.6136]], "relaxed_in": "r²SCAN+rVV10", "before_relaxation": {"source": "a measured one from the Crystallography Open Database", "space_group": "P-1", "cell": {"a": 7.077, "b": 8.11, "c": 15.113, "alpha": 76.14, "beta": 82.48, "gamma": 70.92}, "sites": [["C", "2i", 0.0035, 0.4449, 0.047], ["C", "2i", 0.007, 0.1229, 0.3149], ["C", "2i", 0.0102, 0.7754, 0.539], ["C", "2i", 0.0785, 0.2652, 0.5262], ["C", "2i", 0.0994, 0.1773, 0.3829], ["C", "2i", 0.1048, 0.5934, 0.7946], ["C", "2i", 0.112, 0.4874, 0.8805], ["C", "2i", 0.1261, 0.1681, 0.1538], ["C", "2i", 0.126, 0.2695, 0.0661], ["C", "2i", 0.2761, 0.2598, 0.5131], ["C", "2i", 0.2962, 0.1759, 0.3693], ["C", "2i", 0.3874, 0.2152, 0.4343], ["H", "2i", 0.005, 0.288, 0.579], ["H", "2i", 0.065, 0.996, 0.317], ["H", "2i", 0.124, 0.888, 0.666], ["H", "2i", 0.141, 0.775, 0.527], ["H", "2i", 0.174, 0.559, 0.743], ["H", "2i", 0.18, 0.369, 0.882], ["H", "2i", 0.202, 0.05, 0.172], ["H", "2i", 0.202, 0.219, 0.02], ["H", "2i", 0.377, 0.139, 0.321], ["H", "2i", 0.477, 0.796, 0.574], ["N", "2i", 0.0116, 0.2375, 0.2212], ["I", "2i", 0.3042, 0.606, 0.226], ["I", "2i", 0.315, 0.9801, 0.8452], ["I", "2i", 0.317, 0.7822, 0.032], ["I", "2i", 0.4196, 0.3122, 0.6116]]}}, "values": {"formation_energy_eV_per_atom": -0.007, "energy_above_hull_meV_per_atom": 180, "cohesive_energy_eV_per_atom": 4.69, "band_gap_eV": 1.52, "gap_is_direct": false, "least_direct_gap_eV": 1.53, "density_g_per_cm3": 2.91, "volume_Å3_per_atom": 14.31, "magnetic_order": "none", "formation_energy_with_spin_orbit_eV_per_atom": -0.004, "band_gap_with_spin_orbit_eV": 1.28, "least_direct_gap_with_spin_orbit_eV": 1.29, "covalent_groups_of_non_metals_per_formula_unit": {"C24H20I2N2": 1, "I3": 2}, "dimensions_of_bonding": 0, "is_polar": false, "nearest_neighbours_Å": {"C–H": 1.08, "C–N": 1.35, "C–C": 1.37, "C–I": 2.11, "I–I": 2.91}, "neighbours": {"C1 and C5": "3 C at 1.39 to 1.50 Å", "C2": "2 H at 1.09 Å (108° apart), 1 N at 1.48 Å and 1 C at 1.50 Å (N–C–C 113°)", "C3, C4, C7, C9, C11 and C12": "1 H at 1.08 to 1.09 Å and 2 C at 1.37 to 1.40 Å (C–C–C 119 to 121°)", "C6 and C8": "1 H at 1.08 Å, 1 N at 1.35 Å and 1 C at 1.37 to 1.38 Å (N–C–C 121°)", "C10": "2 C at 1.39 Å (121° apart) and 1 I at 2.11 Å", "H1, H2, H3, H4, H5, H6, H7, H8, H9 and H10": "1 C at 1.08 to 1.09 Å", "N": "3 C (2 at 1.35 and 1 at 1.48 Å)", "I1 and I2": "1 I at 2.91 to 2.96 Å", "I3": "2 I at 2.91 and 2.96 Å (176° apart)", "I4": "1 C at 2.11 Å"}, "lowest_mixture_of_other_formulas": [{"formula": "C", "share_of_atoms": 0.389}, {"formula": "NH4I3", "space_group": "Pnma", "share_of_atoms": 0.296, "formation_energy_eV_per_atom": -0.387, "structure_is_from": "the Materials Project"}, {"formula": "CH4", "space_group": "I-43m", "share_of_atoms": 0.278, "formation_energy_eV_per_atom": -0.258, "structure_is_from": "the Materials Project"}, {"formula": "I2", "share_of_atoms": 0.037}], "energy_above_that_mixture_meV_per_atom": 180}, "measured": ["Measured at 203 K: a = 7.077 Å, b = 8.110 Å, c = 15.113 Å, α = 76.14°, β = 82.48° and γ = 70.92° (CrystEngComm, 2011; COD 7206137). The relaxed volume is 2.8% smaller. In the measured cell, the relaxed fractional coordinates put the farthest atom 0.63 Å from its measured place."], "notes_on_the_results": {"notes": ["DFT reaches this structure both by itself and after a learned potential has taken the relaxation's first steps. No distortion of lower symmetry was looked for, except any that an order of spins or orbitals brings, so the crystal may be unstable against one.", "The strongest bonds, judged by their lengths, form separate C₂₄H₂₀N₂I₂ and I₃ groups, and the shortest contact between those is H–H at 2.17 Å. That joins two of one kind of part, and not parts of different kinds. Between atoms other than H it is C–C at 3.39 Å.", "No moments survive from a start with parallel spins.", "The band gap is indirect, from the zone-boundary point k = (0.5, 0.5, 0.5) to the zone-boundary point k = (0.5, 0, 0). The least direct gap lies at the zone-boundary point k = (0.5, 0.5, 0.5). Here k is in the reciprocal axes of the conventional cell.", "Its band edges weren't searched for again with spin–orbit coupling, so its gap with that may be too wide.", "In our tests on crystals of molecules, so narrow a gap in r²SCAN+rVV10 was typically 25 to 40% narrower than HSE06's, which may itself be too narrow."]}, "run_times": {"relaxation_and_ground_state": ["The learned potential PET-MAD, first guess at the structure, which DFT may not use (54 atoms): 57 s on 4 vCPUs (AMD EPYC).", "r²SCAN+rVV10 single point, 3 runs (54 atoms): from 11 s (12 k-points) to 54 s (18 k-points, spin-polarised) on 16 vCPUs (Intel Xeon), summing to 90 s.", "r²SCAN+rVV10 relaxation, 5 runs (54 atoms): from 12 s (12 k-points, 2 steps) to 2.4 min (18 k-points, 15 steps) on 16 vCPUs (Intel Xeon), summing to 4.7 min.", "r²SCAN+rVV10 single point with band energies, 3 runs (54 atoms, 18 k-points): from 31 s (bands at 15 k-points) to 79 s (bands at 95 k-points) on 16 vCPUs (Intel Xeon), summing to 2.4 min.", "r²SCAN+rVV10+SOC single point with band energies (54 atoms, 12 k-points, bands at 14 k-points): 62 s on 16 vCPUs (Intel Xeon).", "Together these used 2.6 vCPU-hours."]}}